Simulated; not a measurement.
{"material": "amorphous SiO₂/largely crystalline HfO₂ with an oxide layer of 75% Pr and 25% Sc", "family": "dipole layers between amorphous silica and largely crystalline hafnia", "design": {"dopant": "Pr", "codopant": "Sc", "share": 25}, "added_cations_1e14_per_cm2": {"Pr": 5.44, "Sc": 1.81}, "method": "Learned potentials made this structure. NEP89 quenched the two films, and PET-MAD relaxed them, and then, with every mass set to 25 u, melted the middle of the stack at 5000 K, held it at 3200 K for 4.5 ps, cooled it to 1400 K in 9 ps and then to 100 K, and relaxed it. r²SCAN in our DFT code at 500 eV (PAW, Γ point, dipole correction) then relaxed it for up to 12 steps, towards 0.12 eV/Å. Atoms tagged 0 stayed where the potentials put them, and those tagged 2 moved as one body. The undoped stacks' and crystalline oxides' values were calculated beforehand in our DFT code, with the same PAW files. A threshold shift is the vacuum step of a blank, which is the same stack with a layer of HfO₂, less this stack's. The learned potential is poor for open 4f shells, so it melted La in place of Pr, and only the DFT relaxation tells the two apart. There Pr is trivalent, with its 4f electrons held in the core, so their levels are left out of the gap.", "check_against_measurements": "This method missed its check: for six elements, differences between mean shifts were 0.32 V off, where 0.25 was allowed and predicting no change gives 0.44. That supports a large change's direction, and not its size. The other quantities are unchecked. No measured shift was compared for Pr. Measured with Sc alone, in other stacks: −0.05 V for a whole film of its oxide, with fixed charge taken out (Adachi et al., ECS Transactions 11(4), 157, 2007).", "limits": "There is no silicon channel, gate metal or fixed charge, and the layer was put at the interface by hand. The potentials have no explicit long-range electrostatics. PET-MAD's energies favour large dipoles more than r²SCAN's do, so it probably exaggerates differences between layers. The slab's free faces can set its gap. The melt's height is fixed by an assumed volume for each oxide, which the added thickness mostly repeats.", "note": "This is one small glass. Its step scatters from glass to glass by 0.6 to 1.2 V, depending on the layer, so only the mean of many is a prediction. A state's shares are as our DFT code divides it among the atoms, and another division would give other shares.", "caution": "Some of these results are doubtful; see the notes after them.", "zero_of_the_shifts": "The blank only adds HfO₂ to HfO₂, which should shift nothing, yet its vacuum step lies 0.26 ± 0.05 V from that of the stack with no layer, for an unknown cause. So the zero of these shifts is unsure by about that much, and those from the blank were mostly more negative than the measured ones.", "threshold_shift_of_all_cells_V": {"mean": -0.651, "standard_error": 0.072, "cells": 128, "mean_from_the_stack_with_no_layer": -0.387}, "r2SCAN": {"vacuum_step_hafnia_less_silica_eV": -1.588, "slab_gap_eV": 4.29, "highest_filled_state_shares": {"O": 0.95, "Si": 0.01, "Hf": 0.02, "Pr": 0.02, "Sc": 0.0}, "lowest_empty_state_shares": {"O": 0.41, "Si": 0.0, "Hf": 0.57, "Pr": 0.01, "Sc": 0.0}, "threshold_shift_V": -0.189, "largest_force_left_eV_per_angstrom": 0.281, "dopants": {"Pr": {"effective_coordination_number": 5.5, "oxygen_bond_angstrom": 2.47, "share_of_its_oxygens_on_Si": 0.37, "share_of_its_oxygens_on_Hf": 0.63}, "Sc": {"effective_coordination_number": 4.37, "oxygen_bond_angstrom": 2.025, "share_of_its_oxygens_on_Si": 0.78, "share_of_its_oxygens_on_Hf": 0.11}}, "Si_O_Si_bridges": 40, "oxygens_on_one_Si": 16, "O_O_bonds": 0}, "structure_from_the_learned_potentials": {"cell_angstrom": [10.5, 10.5, 30.0], "elements": "O O Si O Si Si Si O O O O Si O O O O O O O Si O Si O Si O Si Si O O Si O Si O O O O O Si O O Si O Si Si O O Si O O O O Si Si O O O Si O Si O O O O O O O O Si O Si Si O O O O O Hf O O Hf Hf Hf O O Hf O O O O O Hf O O Hf Hf Hf Hf O O O O O Hf O Hf O O O Hf O O O O O O O Hf Hf Hf Hf Hf O Hf Hf O O O O O O Hf O O Hf O O O Hf O O Hf O O O O O O O O Pr Sc O O O Pr Pr Pr Pr O Pr O Sc O O", "tags": "10101110010010010110101010010010010000111011101000000100111001110110001011212111111121122221121212111121122121122222111111212111111121111221111111111111111111111111", "positions_angstrom": [[3.558, 1.244, 10.103], [4.858, 1.587, 7.767], [4.918, 6.775, 9.663], [4.294, 5.002, 6.845], [9.993, 1.209, 11.086], [2.897, 7.396, 14.942], [2.491, 4.561, 14.895], [9.667, 4.363, 6.249], [8.791, 8.791, 8.393], [3.026, 4.356, 12.245], [9.619, 6.216, 7.913], [8.195, 3.984, 6.87], [4.082, 5.571, 10.345], [8.882, 0.385, 5.298], [7.023, 5.058, 6.514], [9.316, 5.135, 10.413], [2.601, 3.229, 6.033], [2.719, 7.149, 11.997], [6.76, 5.872, 13.05], [2.325, 1.642, 6.134], [10.054, 4.192, 16.809], [7.65, 1.052, 6.144], [0.205, 1.592, 16.706], [9.894, 7.629, 8.649], [5.425, 10.124, 12.985], [5.708, 5.776, 7.102], [1.197, 8.036, 6.373], [9.237, 2.616, 10.808], [0.794, 8.129, 7.971], [0.125, 5.529, 6.819], [5.378, 7.834, 10.761], [8.999, 10.402, 8.398], [2.305, 1.253, 7.737], [2.281, 4.801, 16.462], [0.942, 1.291, 5.392], [7.701, 0.554, 7.696], [5.988, 5.991, 8.689], [3.509, 1.893, 8.644], [3.355, 1.772, 12.598], [9.676, 0.474, 12.479], [2.815, 5.696, 11.325], [0.524, 9.231, 5.521], [3.9, 3.253, 12.987], [2.586, 0.958, 11.375], [3.751, 8.47, 14.102], [8.339, 3.732, 8.467], [0.179, 2.935, 17.562], [3.242, 3.494, 8.654], [4.696, 9.592, 7.21], [5.389, 7.23, 6.44], [7.774, 2.646, 6.091], [4.857, 0.524, 6.509], [4.173, 8.086, 7.118], [10.203, 7.517, 10.241], [3.883, 7.493, 8.611], [3.593, 0.827, 5.525], [8.455, 3.838, 10.09], [1.05, 4.271, 14.265], [10.486, 6.067, 10.94], [1.544, 5.079, 7.479], [6.196, 0.616, 5.61], [1.1, 1.489, 10.988], [5.502, 3.458, 12.911], [1.404, 5.422, 10.546], [0.556, 6.672, 5.752], [9.365, 0.274, 9.91], [8.54, 8.497, 13.417], [10.387, 0.167, 5.878], [2.803, 8.039, 6.257], [2.924, 4.26, 7.248], [6.864, 4.321, 12.576], [10.269, 0.291, 7.488], [4.997, 2.717, 21.333], [8.459, 0.981, 21.888], [6.041, 4.492, 22.878], [9.844, 9.71, 19.007], [1.766, 6.239, 23.855], [4.951, 6.251, 21.46], [6.305, 1.478, 15.316], [1.196, 6.043, 20.352], [7.444, 7.162, 14.459], [0.687, 10.221, 16.541], [3.292, 5.902, 14.435], [8.462, 7.878, 21.905], [9.451, 0.99, 23.633], [7.524, 0.708, 18.129], [1.863, 9.483, 18.059], [6.039, 0.992, 22.885], [8.237, 2.74, 23.98], [3.095, 7.99, 23.816], [6.929, 6.245, 22.26], [3.309, 7.644, 16.477], [6.779, 8.941, 15.418], [1.766, 9.736, 23.858], [4.032, 8.028, 21.939], [6.929, 2.741, 22.26], [1.508, 2.624, 20.267], [8.235, 6.234, 23.975], [4.807, 3.375, 17.612], [9.7, 2.67, 18.893], [0.329, 4.237, 20.649], [1.872, 6.206, 18.554], [9.453, 4.49, 23.62], [9.077, 6.191, 15.038], [6.615, 6.402, 18.069], [3.091, 0.988, 23.806], [0.014, 2.732, 22.917], [8.382, 7.653, 17.892], [6.929, 9.742, 22.263], [8.383, 4.523, 21.857], [2.498, 6.278, 21.971], [8.234, 9.736, 23.986], [0.013, 6.238, 22.919], [0.013, 9.736, 22.928], [6.038, 7.992, 22.887], [0.726, 4.485, 24.693], [4.056, 4.496, 21.981], [4.004, 0.97, 21.997], [7.632, 9.422, 17.15], [8.702, 4.383, 19.795], [3.357, 4.724, 18.148], [0.486, 8.004, 20.592], [9.451, 7.99, 23.629], [8.987, 7.996, 19.905], [3.093, 4.492, 23.805], [4.374, 10.362, 17.371], [3.075, 1.055, 20.067], [2.498, 9.775, 21.983], [7.393, 6.314, 20.156], [4.642, 6.238, 18.388], [3.958, 8.478, 18.1], [5.019, 9.786, 21.383], [0.726, 0.99, 24.702], [8.807, 0.866, 19.813], [9.832, 6.116, 19.346], [3.217, 8.339, 20.01], [7.498, 2.631, 20.265], [1.765, 2.737, 23.853], [0.725, 7.985, 24.7], [7.648, 9.661, 20.336], [1.481, 9.704, 20.034], [3.002, 4.376, 20.146], [0.416, 0.95, 20.476], [2.557, 2.722, 22.034], [6.547, 6.06, 16.074], [1.691, 10.282, 14.913], [7.103, 4.04, 10.981], [8.045, 3.702, 13.556], [6.004, 8.438, 18.139], [5.24, 1.457, 18.764], [9.785, 4.853, 13.788], [2.524, 9.922, 11.823], [7.52, 4.545, 18.152], [10.323, 6.302, 12.518], [0.137, 6.407, 16.887], [7.505, 0.123, 13.646], [4.171, 0.207, 14.906], [0.399, 8.763, 13.084], [1.255, 7.517, 14.941], [6.751, 3.574, 15.999], [9.409, 9.507, 16.104], [4.176, 8.687, 12.101], [1.67, 3.08, 18.286], [3.552, 3.327, 14.598]]}, "structure_after_r2SCAN": {"cell_angstrom": [10.5, 10.5, 30.0], "elements": "O O Si O Si Si Si O O O O Si O O O O O O O Si O Si O Si O Si Si O O Si O Si O O O O O Si O O Si O Si Si O O Si O O O O Si Si O O O Si O Si O O O O O O O O Si O Si Si O O O O O Hf O O Hf Hf Hf O O Hf O O O O O Hf O O Hf Hf Hf Hf O O O O O Hf O Hf O O O Hf O O O O O O O Hf Hf Hf Hf Hf O Hf Hf O O O O O O Hf O O Hf O O O Hf O O Hf O O O O O O O O Pr Sc O O O Pr Pr Pr Pr O Pr O Sc O O", "tags": "10101110010010010110101010010010010000111011101000000100111001110110001011212111111121122221121212111121122121122222111111212111111121111221111111111111111111111111", "positions_angstrom": [[3.459, 1.234, 10.105], [4.858, 1.587, 7.767], [4.87, 6.711, 9.661], [4.294, 5.002, 6.845], [9.866, 1.163, 11.137], [2.442, 7.268, 14.997], [2.033, 4.366, 14.764], [9.667, 4.363, 6.249], [8.791, 8.791, 8.393], [2.821, 4.207, 12.074], [9.619, 6.216, 7.913], [8.195, 3.984, 6.87], [4.004, 5.465, 10.231], [8.882, 0.385, 5.298], [7.023, 5.058, 6.514], [9.153, 5.078, 10.672], [2.601, 3.229, 6.033], [2.583, 7.012, 11.79], [6.542, 5.7, 12.926], [2.325, 1.642, 6.134], [9.522, 3.58, 16.628], [7.65, 1.052, 6.144], [-0.127, 1.016, 16.816], [9.894, 7.629, 8.649], [5.183, 9.821, 13.054], [5.708, 5.776, 7.102], [1.197, 8.036, 6.373], [9.125, 2.581, 10.858], [0.794, 8.129, 7.971], [0.125, 5.529, 6.819], [5.286, 7.714, 10.822], [8.999, 10.402, 8.398], [2.305, 1.253, 7.737], [1.82, 4.536, 16.342], [0.942, 1.291, 5.392], [7.701, 0.554, 7.696], [5.988, 5.991, 8.689], [3.509, 1.893, 8.644], [3.188, 1.618, 12.616], [9.501, 0.335, 12.47], [2.686, 5.555, 11.147], [0.524, 9.231, 5.521], [3.662, 3.149, 12.914], [2.45, 0.88, 11.334], [3.056, 8.38, 13.999], [8.339, 3.732, 8.467], [-0.248, 2.434, 17.492], [3.242, 3.494, 8.654], [4.696, 9.592, 7.21], [5.389, 7.23, 6.44], [7.774, 2.646, 6.091], [4.857, 0.524, 6.509], [4.173, 8.086, 7.118], [10.138, 7.476, 10.242], [3.883, 7.493, 8.611], [3.593, 0.827, 5.525], [8.348, 3.792, 10.104], [0.655, 3.915, 14.096], [10.429, 6.034, 10.938], [1.544, 5.079, 7.479], [6.196, 0.616, 5.61], [0.966, 1.474, 11.053], [5.254, 3.314, 12.798], [1.252, 5.31, 10.38], [0.556, 6.672, 5.752], [9.326, 0.267, 9.905], [8.389, 8.194, 13.42], [10.387, 0.167, 5.878], [2.803, 8.039, 6.257], [2.924, 4.26, 7.248], [6.616, 4.143, 12.47], [10.269, 0.291, 7.488], [4.61, 2.281, 21.236], [8.068, 0.554, 21.807], [5.646, 4.052, 22.798], [9.503, 9.264, 18.98], [1.372, 5.799, 23.775], [4.564, 5.811, 21.379], [6.164, 1.171, 15.247], [0.836, 5.612, 20.258], [7.256, 6.881, 14.391], [0.367, 9.664, 16.376], [2.534, 5.826, 14.276], [8.077, 7.424, 21.828], [9.057, 0.55, 23.552], [7.166, 0.324, 18.107], [1.569, 9.083, 17.965], [5.645, 0.552, 22.805], [7.843, 2.3, 23.899], [2.701, 7.55, 23.736], [6.534, 5.805, 22.18], [3.276, 7.305, 16.353], [6.434, 8.567, 15.335], [1.372, 9.296, 23.778], [3.642, 7.588, 21.859], [6.535, 2.301, 22.18], [1.163, 2.21, 20.155], [7.841, 5.794, 23.895], [4.362, 3.008, 17.556], [9.293, 2.256, 18.844], [-0.048, 3.803, 20.599], [1.484, 5.853, 18.46], [9.058, 4.051, 23.54], [8.852, 5.774, 14.88], [6.246, 5.988, 17.979], [2.697, 0.548, 23.726], [-0.38, 2.292, 22.836], [8.054, 7.256, 17.789], [6.535, 9.302, 22.183], [7.983, 4.081, 21.791], [2.115, 5.833, 21.896], [7.84, 9.296, 23.906], [-0.381, 5.798, 22.839], [-0.381, 9.296, 22.848], [5.644, 7.552, 22.807], [0.332, 4.045, 24.612], [3.66, 4.062, 21.897], [3.607, 0.529, 21.908], [7.234, 9.062, 17.096], [8.324, 3.955, 19.755], [2.972, 4.361, 18.025], [0.115, 7.555, 20.52], [9.057, 7.55, 23.548], [8.622, 7.559, 19.829], [2.699, 4.052, 23.724], [4.138, 10.028, 17.288], [2.73, 0.659, 19.966], [2.103, 9.348, 21.898], [7.023, 5.876, 20.078], [4.288, 5.83, 18.306], [3.658, 8.17, 18.041], [4.635, 9.346, 21.316], [0.331, 0.55, 24.622], [8.456, 0.426, 19.746], [9.466, 5.656, 19.244], [2.856, 7.921, 19.936], [7.086, 2.203, 20.193], [1.371, 2.297, 23.773], [0.33, 7.545, 24.62], [7.289, 9.215, 20.27], [1.108, 9.271, 19.93], [2.618, 3.973, 20.038], [0.067, 0.541, 20.392], [2.169, 2.297, 21.953], [6.359, 5.65, 15.987], [1.281, 10.171, 14.765], [6.918, 3.9, 10.873], [7.787, 3.497, 13.431], [5.687, 8.017, 18.108], [4.946, 1.217, 18.719], [9.547, 4.672, 13.405], [2.34, 9.821, 11.676], [7.171, 4.13, 18.104], [10.416, 6.291, 12.522], [-0.323, 5.867, 16.858], [7.332, -0.23, 13.685], [3.962, 0.02, 14.891], [0.362, 8.738, 13.021], [0.848, 7.576, 15.37], [6.952, 3.279, 15.888], [8.955, 9.259, 16.03], [3.944, 8.524, 12.071], [1.218, 2.78, 18.178], [3.251, 3.307, 14.486]]}, "notes_on_the_results": {"known_limit": "Where our DFT code holds a lanthanide's 4f shell in the core, it uses pslibrary's PAW files with an added f projector. That projector was set by agreement with VASP, so a repeat in VASP isn't wholly independent. "}, "run_times": ["melt and quench of 2 cells with the learned potential PET-MAD, 64 runs (164 atoms): 2,229 to 6,141 s each on 4 vCPUs (AMD EPYC, Intel Xeon).", "r²SCAN relaxation in our DFT code, 128 runs (164 atoms): 141 to 1,591 s each on 16 vCPUs (AMD EPYC, Intel Xeon).", "HSE06 single point in our DFT code, 4 runs (164 atoms): 401 to 1,098 s each on 16 vCPUs (AMD EPYC, Intel Xeon)."]}